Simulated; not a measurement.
{"formula": "ZrP2O6F2", "space_group": "P-3m1", "property": "lattice thermal conductivity", "of": {"temperature_K": 300}, "method": {"name": "the phonons' Boltzmann equation with three-phonon, four-phonon and isotope scattering, and wave-like tunnelling between branches, on forces from r²SCAN+rVV10", "program": "The DFT code, phono3py 4.13 and FourPhonon 1.3, with our own scripts for the force constants", "known_error": "In our tests near 300 K, some in PBEsol, crystals that were too anharmonic for this method or had imaginary modes came out at 0.3 to 4 times the measured value."}, "notes": ["The crystal is taken as perfectly ordered, and any mixing of its elements on one kind of site, as in a solid solution, would usually lower the conductivity, and greatly if their masses differ widely.", "Wavevectors q are in the reciprocal axes of the conventional cell.", "The remaining notes are on the crystal's structure and ground state.", "The gap in r²SCAN+rVV10 is typically 20 to 30% too narrow, by our tests."], "caution": "Some of these results are doubtful; see the notes after them.", "values": {"conductivity_W_per_m_K": null}, "structure": {"cell": {"a": 5.464, "c": 5.695}, "sites": [["Zr", "1a", 0, 0, 0], ["P", "2d", "1/3", "2/3", 0.2771], ["O", "6i", 0.1796, 0.8204, 0.2067], ["F", "2d", "1/3", "2/3", 0.549]], "relaxed_in": "r²SCAN+rVV10", "starting_structure": "a calculated one from the Open Quantum Materials Database"}, "ground_state": {"method": "r²SCAN+rVV10", "program": "dft", "energy_above_hull_meV_per_atom": 0, "magnetic_order": "none"}, "notes_on_the_results": {"notes": ["The conductivity isn't settled, since the calculation gives its phonons a mean width of 19.1% of their frequencies, counting none as over 100%, which is too wide for the method, whose limit is 8%. That width may be the method's error, since the crystal has stiff bonds, with phonons up to 1304 cm⁻¹, and where such bonds swing, as in a molecular ion, this method can overstate four-phonon scattering. Without four-phonon scattering, whose calculated rates are unsure once they are so high, the mean width would be 4.0%. The fitted force constants give no imaginary phonon.", "Much of the heat would pass by tunnelling between modes, which this method overestimates in a crystal of weakly bound layers, chains or molecules. The solution itself came to 1.21 W/(m K), as a mean over directions. That and the figures below may be far off, and count as no values. In our tests, crystals that were too anharmonic mostly came out at 0.4 to 0.9 times their measured conductivities, but CuI at 4 times. The force constants were fitted to the forces in 92 randomly displaced supercells, with Born charges found by perturbation theory with r²SCAN.", "By direction, the solution came to 1.45 W/(m K) in the plane of a and b, and 0.72 along c. The lowest isn't settled, since much of it is tunnelling between modes, which this method overestimates across weakly bound layers or chains.", "The heat capacity is 2.05 MJ/(m³ K). In displacements as large as classical thermal motion's, the cubic forces are 14% of the harmonic ones. The strongest bonds set that figure, which says little of a loosely held atom. Over all the modes, most of which carry little heat, the phonons' widths are on average 19.1% of their frequencies, and would be 4.0% without four-phonon scattering. Four-phonon collisions make 43% of the scattering of those that carry the heat.", "Half of the heat is carried by phonons below 103 cm⁻¹, and nine tenths below 384, in a spectrum that reaches 1304 and whose widest gap runs from 600 to 890. Half is carried by free paths of over 1.2 nm, in modes that hold 4.2% of the heat capacity. Half is carried by phonons that are faster than 2.9 km/s, and half by those that live longer than 0.63 ps. These medians follow whichever modes still carry the heat, so more scattering can raise them.", "By frequency, in steps of 100 cm⁻¹ from zero, the shares of the heat are 49, 19, 12, 12, 3 and 4%, with 1% above 600. By branch, counted from the lowest at each wavevector, the first 6 carry 6, 3, 20, 4, 18 and 13%, and the other 27 together 36%.", "These are the 8 modes with the largest shares of the heat on this mesh of 729 wavevectors, each with its number of equivalent wavevectors, its frequency, speed and lifetime, and their joint share: branch 5 at q = (1/9, 0, 0), ×6, 57 cm⁻¹, 6.9 km/s, 4.1 ps, 13.7%; branch 3 at q = (1/9, 1/9, 1/9), ×12, 59 cm⁻¹, 3.9 km/s, 1.6 ps, 2.3%; branch 3 at q = (1/9, 0, 1/9), ×6, 43 cm⁻¹, 3.9 km/s, 2.6 ps, 2.2%; branch 3 at q = (1/9, 2/9, 1/3), ×12, 83 cm⁻¹, 3.9 km/s, 1.5 ps, 1.9%; branch 3 at q = (0, 1/9, 1/9), ×6, 32 cm⁻¹, 3.0 km/s, 2.8 ps, 1.5%; branch 3 at q = (1/9, 0, 0), ×6, 32 cm⁻¹, 4.0 km/s, 1.2 ps, 1.4%; branch 6 at q = (2/9, 0, 1/9), ×6, 103 cm⁻¹, 5.2 km/s, 0.83 ps, 1.0%; branch 6 at q = (2/9, 1/9, 1/9), ×12, 121 cm⁻¹, 3.7 km/s, 0.82 ps, 0.9%. The modes nearest Γ also stand for the longer waves that the mesh misses, so their shares, and those of the lowest frequencies, depend on the mesh. The four-phonon rates are sampled at random, so the lifetime and share of a mode that is scattered mostly that way can be far off.", "It would be 142% higher without four-phonon scattering, the same with one isotope of each element, and 1% higher by relaxation times. The rise without four-phonon scattering is more than those collisions' share suggests, partly since it rests on modes with little other scattering, which are sampled coarsely. Tunnelling between modes gives 48% of it, or 0.58 W/(m K), which is left out of the shares of the heat above. Our own correction for the longest sound waves, which phono3py's mesh samples poorly, gives 5% of the conductivity. In grains of 100 nm, whose walls scatter every phonon, it is 1.17 W/(m K), or 97% as much. That includes 0.58 W/(m K) of tunnelling, which was calculated again with the walls' scattering added to the modes' widths. Of the heat in those grains, tunnelling aside, half is carried below 113 cm⁻¹ and nine tenths below 387, and the lowest three branches carry 30%. Tunnelling isn't calculated again for the mean values without four-phonon scattering and with one isotope of each element, but is held at 0.58 W/(m K).", "By the fitted force constants, the lowest optical mode at Γ is 14 cm⁻¹, with 78% of its kinetic energy on O and 14% on F; and the lowest mode of the waves that double the cell, at L, is 24 cm⁻¹, with 33% of its kinetic energy on F, 31% on Zr and 29% on O. Under 40 cm⁻¹ the fit can be off by tens of cm⁻¹, and can hide a weak instability. A mode can be low because its atoms are heavy, so these shares needn't show which atom is held most loosely.", "At 300 K its phonons are strongly damped. Heat then also shifts their frequencies, which is left out, and can change the value by a third or more. The widths and the four-phonon share may be too high, and the conductivity too low, since the crystal has stiff bonds, with phonons up to 1304 cm⁻¹, and where such bonds swing, as in a molecular ion, this method can overstate four-phonon scattering.", "In its harmonic spectrum, by frozen waves, a mode at Γ or on the zone's boundary is too soft, beside the calculation's noise, to be sure of its frequency or that it's real.", "The remaining notes are on the crystal's structure and ground state.", "The crystal's relaxation began in space group P-3 with 11 atoms in the primitive cell, and ended within 0.03 Å of the higher symmetry of space group P-3m1."]}, "run_times": {"this_property": ["Drawing of randomly displaced supercells: 2 s on 4 vCPUs (Intel Xeon).", "r²SCAN+rVV10 single point, 76 runs: from 6 s (55 atoms, 2×2×2 k-mesh) to 14 s (55 atoms, 9 k-points) on 16 vCPUs (AMD EPYC), summing to 11 min.", "r²SCAN+rVV10 single point, 20 runs: from 14 s (33 atoms, 9 k-points) to 23 s (44 atoms, 6 k-points) on 4 vCPUs, summing to 6.1 min.", "r²SCAN DFPT permittivity and Born charges with their ground state (11 atoms, 72 k-points, further k-points of its own for the field's response): 8 s on 16 vCPUs (AMD EPYC).", "phono3py and FourPhonon, phonon Boltzmann transport with three-phonon scattering and randomly sampled four-phonon processes, after a fit of force constants to given forces (11 atoms, 729 three-phonon q-points): 3.2 min on 16 vCPUs (AMD EPYC).", "Together these used 4.2 vCPU-hours."]}}